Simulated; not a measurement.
{"formula": "Pd4PtZn3", "space_group": "Pmmm", "property": "Bader charges", "method": {"name": "r²SCAN, with Bader's analysis of the density", "program": "our DFT code", "known_error": "In our tests on over 100 crystals, our DFT code's and VASP's mean charges of an element differed by 0.01 e in the median, and by about 0.3 e at most, in perchlorates, where our DFT code's match a calculation with all the electrons."}, "notes": ["Sites are numbered by element in the order of the structure's list, and are given only where an element's atoms differ by 0.05 e or more.", "A Bader charge is not an oxidation state: in a salt it's usually smaller, and in an alloy it also counts how the atoms share the space.", "Our own script averages the atoms' charges, and gives any maximum of the density on a bond between two like atoms of a non-metal or metalloid to those atoms.", "Electrons between the atoms, as in an electride, count as an atom's unless the density has a maximum there.", "The values leave out spin–orbit coupling."], "structure": {"cell": {"a": 3.444, "b": 4.085, "c": 8.169}, "sites": [["Pd", "1a", 0, 0, 0], ["Pd", "1c", 0, 0, 0.5], ["Pd", "2r", 0, 0.5, 0.2631], ["Pt", "1f", 0.5, 0.5, 0], ["Zn", "1h", 0.5, 0.5, 0.5], ["Zn", "2s", 0.5, 0, 0.241]], "relaxed_in": "r²SCAN", "starting_structure": "a calculated one from the Alexandria database"}, "values": {"mean_charges_e": {"Pd": -0.29, "Pt": -0.45, "Zn": 0.54}, "charges_of_unlike_sites_e": {"Pd1": -0.15, "Pd2": -0.4, "Pd3": -0.3, "Zn1": 0.48, "Zn2": 0.56}, "mean_basin_volumes_Å3": {"Pd": 16.0, "Pt": 17.4, "Zn": 11.2}}, "ground_state": {"method": "r²SCAN", "program": "our DFT code", "energy_above_hull_meV_per_atom": 53, "magnetic_order": "none"}, "run_times": {"this_property": ["Our DFT code, r²SCAN single point with Bader charges (8 atoms, 792 k-points): 42 s on 4 vCPUs (AMD EPYC)."]}}